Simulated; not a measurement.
{"formula": "NaPrS2", "space_group": "R-3m", "property": "band gap", "method": {"name": "HSE06, without phonons or spin–orbit coupling", "program": "our DFT code", "known_error": "In our tests on six semiconductors with 4f electrons in the core, HSE06's gap was narrower than the measured one, mostly an edge of absorption, by 0.35 eV on average and by up to 0.6."}, "notes": ["HSE06's band edges were sought on its k-mesh, at points where the ground state's bands lie at or near their edges, and where its own levels pointed to a narrower gap. So a place that symmetry doesn't fix is usually taken from those bands, and is only rough.", "Real 4f levels can lie within the gap, and absorb light below it.", "Coordinates of k are in the reciprocal axes of the conventional cell.", "The remaining notes are on the crystal's structure and ground state.", "Pr is calculated as trivalent, with its 4f electrons held in the core, so their moment and levels are left out. Its PAW file is pslibrary's, regenerated with an added f projector that was set by agreement with VASP."], "caution": "The crystal's structure or ground state is in some doubt; see the notes after the results.", "values": {"band_gap_eV": 3.04, "gap_type": "indirect", "valence_top_at": "near k = (0.04, 0.07, 0.07)", "conduction_bottom_at": "zone-boundary point k = (0, 0.5, 1)", "least_direct_gap_eV": 3.66, "least_direct_gap_at": "zone-boundary point k = (0, 0.5, 1)"}, "structure": {"cell": {"a": 4.159, "c": 19.965}, "sites": [["Na", "3a", 0, 0, 0], ["Pr", "3b", 0, 0, 0.5], ["S", "6c", 0, 0, 0.2457]], "relaxed_in": "r²SCAN", "starting_structure": "a calculated one from the Materials Project"}, "ground_state": {"method": "r²SCAN", "program": "our DFT code", "energy_above_hull_meV_per_atom": 0, "band_gap_eV": 2.51, "magnetic_order_without_4f_moments": "none"}, "notes_on_the_results": {"notes": ["The remaining notes are on the crystal's structure and ground state.", "Only estimates put some other structures of this formula higher, so one may still be lower. They rest on stored DFT results in our DFT code's r²SCAN+rVV10, shifted by a fit to the scale of our DFT code's r²SCAN. Only the shift depends on structures that a learned potential relaxed."]}, "run_times": {"this_property": ["Our DFT code, HSE06 single point with band energies (4 atoms, 108 k-points, bands at 3 k-points): 26 s on 16 vCPUs (Intel Xeon)."]}}